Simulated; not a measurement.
{"series": "Responses to fields and strains: Hf0.5Zr0.5O2 with 2 Al on cation sites, 1 anion vacancy and n uncompensated anion vacancies, in a cell of 32 formula units, stress-free", "what_changes": "the number n", "about": "These values are gathered from the members' own records, and the series may have further members that aren't given here. A pair of members is compared in the methods that have both. The methods disagree on it if two put it in opposite orders, each by more than any stated margin, and it's otherwise too close to tell if one is within that margin. Signs are counted likewise. A percentage is null where the mean size is within the margin. Agreement between methods doesn't show that they're right.", "quantities": [{"quantity": "the polar phase's mean static permittivity", "methods_and_checks": ["DFT, for one domain at 0 K, from structures that the learned potential PET-MAD proposed. Each functional has its own relaxations. Against measurements, the static permittivity of stress-free cells in r²SCAN+rVV10 had errors of −31 to +145% (8 values) in HfO2 and its alloys and −11 to +27% (6 values) in ZrO2 and its alloys."], "members": [{"member": "n = 0 (Hf15Zr15Al2O63)", "r²SCAN+rVV10": 25.3, "r²SCAN": 25.8, "PBEsol": 26.8, "LDA": 25.5, "HSE06": 24.8}, {"member": "n = 1 (Hf15Zr15Al2O62)", "r²SCAN+rVV10": 24.5, "r²SCAN": 24.8, "PBEsol": 25.8, "LDA": 24.0, "HSE06": 23.7}, {"member": "n = 2 (Hf15Zr15Al2O61)", "r²SCAN+rVV10": 24.4, "r²SCAN": 25.8, "PBEsol": 25.6, "LDA": 23.7, "HSE06": 24.3}], "agreement": {"margin": 0.2, "all methods": {"on_each_member's_sign": {"agree": 3, "disagree": 0}, "on_each_pair's_order": {"agree": 1, "disagree": 1, "too_close_to_tell": 1}}, "r²SCAN against r²SCAN+rVV10": {"on_each_member's_sign": {"agree": 3, "disagree": 0}, "on_each_pair's_order": {"agree": 1, "disagree": 0, "too_close_to_tell": 2}, "mean_difference": 0.733, "mean_absolute_difference_as_percent_of_the_mean_size": 3.0, "mean_absolute_difference_in_changes_between_members_as_percent_of_their_mean_size": 122.2}, "PBEsol against r²SCAN+rVV10": {"on_each_member's_sign": {"agree": 3, "disagree": 0}, "on_each_pair's_order": {"agree": 2, "disagree": 0, "too_close_to_tell": 1}, "mean_difference": 1.33, "mean_absolute_difference_as_percent_of_the_mean_size": 5.4, "mean_absolute_difference_in_changes_between_members_as_percent_of_their_mean_size": 33.3}, "LDA against r²SCAN+rVV10": {"on_each_member's_sign": {"agree": 3, "disagree": 0}, "on_each_pair's_order": {"agree": 2, "disagree": 0, "too_close_to_tell": 1}, "mean_difference": -0.333, "mean_absolute_difference_as_percent_of_the_mean_size": 1.9, "mean_absolute_difference_in_changes_between_members_as_percent_of_their_mean_size": 100.0}, "HSE06 against r²SCAN+rVV10": {"on_each_member's_sign": {"agree": 3, "disagree": 0}, "on_each_pair's_order": {"agree": 2, "disagree": 0, "too_close_to_tell": 1}, "mean_difference": -0.467, "mean_absolute_difference_as_percent_of_the_mean_size": 1.9, "mean_absolute_difference_in_changes_between_members_as_percent_of_their_mean_size": 77.8}}}, {"quantity": "the polar phase's e33, in C/m²", "methods_and_checks": ["DFT, for one domain at 0 K, from structures that the learned potential PET-MAD proposed. Each functional has its own relaxations. Signs are for an axis along the polarisation, as counted from the fluorite structure. This quantity wasn't checked against measurements in HfO2 or ZrO2."], "members": [{"member": "n = 0 (Hf15Zr15Al2O63)", "r²SCAN+rVV10": -1.37, "r²SCAN": -1.15, "PBEsol": -1.39, "LDA": -1.49, "HSE06": -1.12}, {"member": "n = 1 (Hf15Zr15Al2O62)", "r²SCAN+rVV10": -1.56, "r²SCAN": -1.27, "PBEsol": -1.44, "LDA": -1.32, "HSE06": -1.22}, {"member": "n = 2 (Hf15Zr15Al2O61)", "r²SCAN+rVV10": -1.55, "r²SCAN": -1.5, "PBEsol": -1.32, "LDA": -1.36, "HSE06": -1.36}], "agreement": {"margin": 0.015, "all methods": {"on_each_member's_sign": {"agree": 3, "disagree": 0}, "on_each_pair's_order": {"agree": 0, "disagree": 3}}, "r²SCAN against r²SCAN+rVV10": {"on_each_member's_sign": {"agree": 3, "disagree": 0}, "on_each_pair's_order": {"agree": 2, "disagree": 0, "too_close_to_tell": 1}, "mean_difference": 0.187, "mean_absolute_difference_as_percent_of_the_mean_size": 12.5, "mean_absolute_difference_in_changes_between_members_as_percent_of_their_mean_size": 126.3}, "PBEsol against r²SCAN+rVV10": {"on_each_member's_sign": {"agree": 3, "disagree": 0}, "on_each_pair's_order": {"agree": 1, "disagree": 1, "too_close_to_tell": 1}, "mean_difference": 0.11, "mean_absolute_difference_as_percent_of_the_mean_size": 8.3, "mean_absolute_difference_in_changes_between_members_as_percent_of_their_mean_size": 131.6}, "LDA against r²SCAN+rVV10": {"on_each_member's_sign": {"agree": 3, "disagree": 0}, "on_each_pair's_order": {"agree": 0, "disagree": 2, "too_close_to_tell": 1}, "mean_difference": 0.103, "mean_absolute_difference_as_percent_of_the_mean_size": 12.3, "mean_absolute_difference_in_changes_between_members_as_percent_of_their_mean_size": 189.5}, "HSE06 against r²SCAN+rVV10": {"on_each_member's_sign": {"agree": 3, "disagree": 0}, "on_each_pair's_order": {"agree": 2, "disagree": 0, "too_close_to_tell": 1}, "mean_difference": 0.26, "mean_absolute_difference_as_percent_of_the_mean_size": 17.4, "mean_absolute_difference_in_changes_between_members_as_percent_of_their_mean_size": 78.9}}}, {"quantity": "the polar phase's d33 with its plane clamped, in pm/V", "methods_and_checks": ["DFT, for one domain at 0 K, from structures that the learned potential PET-MAD proposed. Each functional has its own relaxations. Signs are for an axis along the polarisation, as counted from the fluorite structure. This quantity wasn't checked against measurements in HfO2 or ZrO2."], "members": [{"member": "n = 0 (Hf15Zr15Al2O63)", "r²SCAN+rVV10": -3.8, "r²SCAN": -3.04, "PBEsol": -4.26, "LDA": -4.21, "HSE06": -2.89}, {"member": "n = 1 (Hf15Zr15Al2O62)", "r²SCAN+rVV10": -4.68, "r²SCAN": -3.47, "PBEsol": -4.32, "LDA": -3.45, "HSE06": -3.21}, {"member": "n = 2 (Hf15Zr15Al2O61)", "note": "Its own record lists a doubt. The polar phase's softest strain has a modulus of 60 GPa in r²SCAN+rVV10, 46 GPa in r²SCAN, 63 GPa in PBEsol, 77 GPa in LDA and 49 GPa in HSE06, so the constants d that involve it are uncertain.", "r²SCAN+rVV10": -4.62, "r²SCAN": -4.53, "PBEsol": -3.83, "LDA": -3.73, "HSE06": -3.81}], "agreement": {"margin": 0.05, "all methods": {"on_each_member's_sign": {"agree": 3, "disagree": 0}, "on_each_pair's_order": {"agree": 0, "disagree": 3}}, "r²SCAN against r²SCAN+rVV10": {"on_each_member's_sign": {"agree": 3, "disagree": 0}, "on_each_pair's_order": {"agree": 2, "disagree": 1}, "mean_difference": 0.687, "mean_absolute_difference_as_percent_of_the_mean_size": 15.7, "mean_absolute_difference_in_changes_between_members_as_percent_of_their_mean_size": 127.3}, "PBEsol against r²SCAN+rVV10": {"on_each_member's_sign": {"agree": 3, "disagree": 0}, "on_each_pair's_order": {"agree": 2, "disagree": 1}, "mean_difference": 0.23, "mean_absolute_difference_as_percent_of_the_mean_size": 12.3, "mean_absolute_difference_in_changes_between_members_as_percent_of_their_mean_size": 142.0}, "LDA against r²SCAN+rVV10": {"on_each_member's_sign": {"agree": 3, "disagree": 0}, "on_each_pair's_order": {"agree": 0, "disagree": 3}, "mean_difference": 0.57, "mean_absolute_difference_as_percent_of_the_mean_size": 19.3, "mean_absolute_difference_in_changes_between_members_as_percent_of_their_mean_size": 186.4}, "HSE06 against r²SCAN+rVV10": {"on_each_member's_sign": {"agree": 3, "disagree": 0}, "on_each_pair's_order": {"agree": 2, "disagree": 1}, "mean_difference": 1.06, "mean_absolute_difference_as_percent_of_the_mean_size": 24.4, "mean_absolute_difference_in_changes_between_members_as_percent_of_their_mean_size": 75.0}}}, {"quantity": "the tetragonal phase's mean static permittivity", "methods_and_checks": ["DFT, for one domain at 0 K, from structures that the learned potential PET-MAD proposed. Each functional has its own relaxations. Against measurements, the static permittivity of stress-free cells in r²SCAN+rVV10 had errors of −31 to +145% (8 values) in HfO2 and its alloys and −11 to +27% (6 values) in ZrO2 and its alloys."], "members": [{"member": "n = 0 (Hf15Zr15Al2O63)", "note": "In r²SCAN+rVV10, r²SCAN and HSE06 the tetragonal cell has distorted with the cell's own period, and only 42 to 76% of the Hf and Zr that could have eight bonds keep them. That can halve its permittivity. The other methods are in a less distorted form. In r²SCAN+rVV10 the tetragonal cell would deform if it were wholly free, so its permittivity is only that of a held cell. The other methods weren't tested for that. The tetragonal phase's ions don't respond linearly to fields of ±1 MV/cm in r²SCAN+rVV10, so its linear values may hold only for much smaller ones. The tetragonal phase's atoms moved further after its cell was relaxed, which leaves a stress of 0.9 GPa in r²SCAN.", "PBEsol": 50.3, "LDA": 41.6, "HSE06": 31.3}, {"member": "n = 1 (Hf15Zr15Al2O62)", "note": "In r²SCAN and HSE06 the tetragonal cell has distorted with the cell's own period, and only 67% of the Hf and Zr that could have eight bonds keep them. That can halve its permittivity. The other methods are in a less distorted form. In r²SCAN+rVV10 the tetragonal cell would deform if it were wholly free, so its permittivity is only that of a held cell. The other methods weren't tested for that. The tetragonal phase's ions don't respond linearly to fields of ±1 MV/cm in r²SCAN+rVV10, so its linear values may hold only for much smaller ones. The tetragonal phase's atoms moved further after its cell was relaxed, which leaves a stress of 0.4 GPa in PBEsol.", "PBEsol": 70.2, "LDA": 43.8, "HSE06": 43.0}, {"member": "n = 2 (Hf15Zr15Al2O61)", "note": "In r²SCAN the tetragonal cell has distorted with the cell's own period, and only 64% of the Hf and Zr that could have eight bonds keep them. That can halve its permittivity. The other methods are in a less distorted form. In r²SCAN+rVV10 the tetragonal cell would deform if it were wholly free, so its permittivity is only that of a held cell. The other methods weren't tested for that. The tetragonal phase's atoms moved further after its cell was relaxed, which leaves a stress of 0.6 GPa in r²SCAN.", "PBEsol": 79.3, "LDA": 47.0, "HSE06": 68.0}]}, {"quantity": "the monoclinic phase's mean static permittivity", "methods_and_checks": ["DFT, for one domain at 0 K, from structures that the learned potential PET-MAD proposed. Each functional has its own relaxations. Against measurements, the static permittivity of stress-free cells in r²SCAN+rVV10 had errors of −31 to +145% (8 values) in HfO2 and its alloys and −11 to +27% (6 values) in ZrO2 and its alloys."], "members": [{"member": "n = 0 (Hf15Zr15Al2O63)", "r²SCAN+rVV10": 18.0, "r²SCAN": 18.3, "PBEsol": 18.9, "LDA": 18.1, "HSE06": 17.7}, {"member": "n = 1 (Hf15Zr15Al2O62)", "r²SCAN+rVV10": 18.2, "r²SCAN": 18.4, "PBEsol": 19.2, "LDA": 18.8, "HSE06": 17.7}, {"member": "n = 2 (Hf15Zr15Al2O61)", "r²SCAN+rVV10": 18.4, "r²SCAN": 18.5, "PBEsol": 19.5, "LDA": 19.0, "HSE06": 17.7}], "agreement": {"margin": 0.2, "all methods": {"on_each_member's_sign": {"agree": 3, "disagree": 0}, "on_each_pair's_order": {"agree": 0, "disagree": 0, "too_close_to_tell": 3}}, "r²SCAN against r²SCAN+rVV10": {"on_each_member's_sign": {"agree": 3, "disagree": 0}, "on_each_pair's_order": {"agree": 0, "disagree": 0, "too_close_to_tell": 3}, "mean_difference": 0.2, "mean_absolute_difference_as_percent_of_the_mean_size": 1.1, "mean_absolute_difference_in_changes_between_members_as_percent_of_their_mean_size": 50.0}, "PBEsol against r²SCAN+rVV10": {"on_each_member's_sign": {"agree": 3, "disagree": 0}, "on_each_pair's_order": {"agree": 1, "disagree": 0, "too_close_to_tell": 2}, "mean_difference": 1.0, "mean_absolute_difference_as_percent_of_the_mean_size": 5.5, "mean_absolute_difference_in_changes_between_members_as_percent_of_their_mean_size": 50.0}, "LDA against r²SCAN+rVV10": {"on_each_member's_sign": {"agree": 3, "disagree": 0}, "on_each_pair's_order": {"agree": 1, "disagree": 0, "too_close_to_tell": 2}, "mean_difference": 0.433, "mean_absolute_difference_as_percent_of_the_mean_size": 2.4, "mean_absolute_difference_in_changes_between_members_as_percent_of_their_mean_size": 125.0}, "HSE06 against r²SCAN+rVV10": {"on_each_member's_sign": {"agree": 3, "disagree": 0}, "on_each_pair's_order": {"agree": 0, "disagree": 0, "too_close_to_tell": 3}, "mean_difference": -0.5, "mean_absolute_difference_as_percent_of_the_mean_size": 2.7, "mean_absolute_difference_in_changes_between_members_as_percent_of_their_mean_size": 100.0}}}]}